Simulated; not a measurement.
{"formula": "Ca5(BO3)3F", "space_group": "Cm", "property": "Seebeck coefficient against doping and temperature", "of": {"carriers": "holes"}, "method": {"name": "Boltzmann equation at a constant relaxation time, on r²SCAN's bands with spin–orbit coupling", "program": "The DFT code and BoltzTraP2 26.3.1", "known_error": "In our only tests with gaps over 1 eV in r²SCAN, on three oxides and TiCoSb, whose gaps reach 2.2 eV, it fell short of all 14 measured coefficients, typically by a third. Our checks add no k-points between the lines that a note describes, so a value can occasionally be off by several times what they show, above all where many bands cross near an edge, as in a supercell."}, "notes": ["Each mass is that of one parabolic band with as many holes and the same conductivity or Seebeck coefficient.", "The values without an axis are for grains of all orientations side by side. In so low a symmetry the axes are the conductivity's principal ones, which are found anew at each doping and temperature.", "While one sign of carrier conducts, the coefficient depends on how the relaxation time changes with energy, and not on its length. The second set of values has scattering in proportion to the density of states, which in doped crystals missed measurements by more, nearly always falling short, and sometimes had the wrong sign.", "Doping only moves the Fermi level in the static crystal's bands, which is crude at 10²¹ per cm³. Phonon drag and polarons are left out, and whether the crystal can be so doped or so heated isn't calculated.", "The remaining notes are on the crystal's structure and ground state.", "The gap in r²SCAN is typically 20 to 30% too narrow, by our tests."], "caution": "Some of these results are doubtful; see the notes after them.", "values": {"net_doping_per_cm3": [1e+18, 1e+19, 1e+20, 1e+21], "seebeck_coefficient_microvolt_per_K": {"300 K": [706, 508, 312, 127], "600 K": [764, 566, 367, 168], "900 K": [793, 595, 396, 197]}, "seebeck_coefficient_with_scattering_by_density_of_states_microvolt_per_K": {"300 K": [646, 448, 254, 86], "600 K": [725, 527, 329, 134], "900 K": [764, 566, 368, 170]}, "seebeck_coefficient_by_axis_microvolt_per_K": {"best conducting": {"300 K": [708, 509, 313, 127], "600 K": [763, 564, 366, 166], "900 K": [792, 593, 395, 195]}, "second": {"300 K": [701, 503, 307, 122], "600 K": [762, 564, 366, 167], "900 K": [791, 592, 394, 194]}, "third": {"300 K": [715, 517, 323, 149], "600 K": [786, 587, 389, 192], "900 K": [822, 624, 426, 228]}}, "conductivity_over_relaxation_time_1e18_per_ohm_m_s": {"300 K": [0.0074, 0.073, 0.73, 6.5], "600 K": [0.005, 0.05, 0.5, 4.4], "900 K": [0.0035, 0.035, 0.34, 3.1]}, "conductivity_over_relaxation_time_by_axis_1e18_per_ohm_m_s": {"best conducting": {"300 K": [0.014, 0.14, 1.4, 13], "600 K": [0.0099, 0.099, 0.97, 8.6], "900 K": [0.0068, 0.068, 0.67, 6.0]}, "second": {"300 K": [0.0066, 0.066, 0.65, 5.6], "600 K": [0.0044, 0.044, 0.43, 3.8], "900 K": [0.003, 0.03, 0.3, 2.7]}, "third": {"300 K": [0.0011, 0.011, 0.11, 1.0], "600 K": [0.00088, 0.0088, 0.087, 0.81], "900 K": [0.00068, 0.0068, 0.068, 0.64]}}, "fermi_level_below_the_valence_band_top_eV": {"300 K": [-0.15, -0.09, -0.03, 0.05], "600 K": [-0.36, -0.24, -0.12, 0.01], "900 K": [-0.59, -0.41, -0.23, -0.04]}, "conductivity_mass_in_electron_masses": {"300 K": [3.8, 3.8, 3.9, 4.4], "600 K": [5.6, 5.6, 5.7, 6.4], "900 K": [8.1, 8.1, 8.2, 9.1]}, "seebeck_mass_in_electron_masses": {"300 K": [5.2, 5.2, 5.2, 4.8], "600 K": [4.1, 4.1, 4.0, 3.6], "900 K": [3.4, 3.4, 3.4, 3.1]}, "highest_power_factor_over_relaxation_time_1e10_W_per_m_K2_s": {"300 K": 11, "600 K": 13, "900 K": 12}, "doping_at_that_power_factor_per_cm3": {"300 K": 6e+20, "600 K": 7e+20, "900 K": 1e+21}, "seebeck_coefficient_at_that_power_factor_microvolt_per_K": {"300 K": 168, "600 K": 195, "900 K": 197}, "gap_of_these_bands_eV": 4.91}, "structure": {"cell": {"a": 8.122, "b": 16.041, "c": 3.534, "beta": 100.77}, "sites": [["Ca", "2a", 0, 0, 0], ["Ca", "4b", 0.112, 0.3824, 0.2933], ["Ca", "4b", 0.235, 0.1783, 0.6357], ["B", "2a", 0.3542, 0, 0.6758], ["B", "4b", 0.4194, 0.304, 0.0495], ["O", "2a", 0.1822, 0, 0.5869], ["O", "4b", 0.0569, 0.1453, 0.06], ["O", "4b", 0.2639, 0.3272, 0.8476], ["O", "4b", 0.4321, 0.2282, 0.2368], ["O", "4b", 0.4413, 0.0742, 0.7212], ["F", "2a", 0.7952, 0, 0.3928]], "relaxed_in": "r²SCAN", "starting_structure": "a measured one from the Crystallography Open Database"}, "ground_state": {"method": "r²SCAN", "program": "dft", "energy_above_hull_meV_per_atom": 4, "magnetic_order": "none"}, "notes_on_the_results": {"notes": ["The bands have a gap of 4.91 eV, against a gap of 4.91 eV without spin–orbit coupling.", "Within 0.3 eV of their top, the valence bands have maxima at Γ (one valley) and at a point near k = (0.4, 0, 0.33) (2 valleys, 0.23 eV lower). Here k is in the reciprocal axes of the conventional cell. Valleys with a barrier of under 15 meV between them count as one. Where two bands cross, the interpolation can make the crossing look like a valley.", "The sums count the calculated bands' states within 1.2 eV of the band edges, with BoltzTraP2's limit on the Fermi function's argument (fd._FD_XMAX) set to 60. For the second set, our script finds the mean squared velocity at each energy in bins of 0.005 meV, on up to eight randomly shifted k-meshes.", "BoltzTraP2 interpolated the bands from 386 k-points that symmetry leaves distinct, and misses further points near the edges by about 1 meV. The crystal's lattice planes lie up to 8.0 Å apart, so each k-point near a band edge was put on a line of 16 across the zone, at right angles to those planes. As a check, the sums were repeated with lines of half as many, and with a Fourier series that is smoother from one line to the next, each time with other random shifts. That changes the given tables of Seebeck coefficients and conductivities by 1% or less, with a coefficient's size taken as at least 86 μV/K and at most 500.", "The highest power factor is sought among the dopings of 10¹⁷ to 10²¹ per cm³ that give the coefficient the carriers' own sign, and leave the Fermi level within 0.5 eV of the gap. At 900 K it is still rising at one of those limits."]}, "run_times": {"this_property": ["r²SCAN+SOC single point with band energies, 5 runs (18 atoms, 48 k-points): from 26 s (bands at 12 k-points) to 3.4 min (bands at 137 k-points) on 16 vCPUs, summing to 8.5 min.", "BoltzTraP2, band interpolation and Boltzmann transport, 3 runs (18 atoms, 20 bands): from 49 s (386 irreducible k-points) to 62 s (220 irreducible k-points) on 4 vCPUs (AMD EPYC), summing to 2.8 min.", "BoltzTraP2, band interpolation and search for valleys (18 atoms, 20 bands, 118 irreducible k-points): 5 s on 4 vCPUs (AMD EPYC).", "Together these used 2.5 vCPU-hours."]}}